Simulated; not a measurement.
{"formula": "NiWO4", "space_group": "P2/c", "property": "relaxed structure and ground state", "method": {"name": "r²SCAN+D3", "program": "dft", "in_general": "The crystal is relaxed with density functional theory in a plane-wave PAW code, using r²SCAN+D3, with spin. That is r²SCAN, a meta-GGA functional, with the D3(BJ) correction for dispersion forces. DFT starts from a learned potential's guess (PET-MAD or PET-OMat) where that lies near the starting structure, and from the starting structure too where the guess goes far. A few collinear magnetic orders are tried wherever a moment survives, and the relaxation keeps the starting symmetry unless such an order lowers it. All this is at 0 K, for perfectly ordered crystals, without zero-point energy, spin–orbit coupling or a Hubbard U. D3 adds an attraction between pairs of atoms, whose strength goes by their elements and their numbers of neighbours. It is used with Becke–Johnson damping and without its three-body term. D4 has one, but its pair terms differ too, since they depend on charges and have other fitted numbers. In the binding between layers, chains or molecules, that difference outweighed the triples in about half of 38 crystals that we compared. For some elements the pairs' strength can change abruptly with the number of neighbours, which put steps of up to 75 meV per atom in the energies of their measured crystals as we scaled the cells. Such steps turned up with Cr, Mn, Fe, Co, Ni, Ge, Mo, Tc, Ru, Pd, In, Sn, W, Re, Tl and Pb, though seldom with some of them."}, "notes": ["The dispersion term of r²SCAN+D3 can change abruptly with an atom's number of neighbours. As we scaled measured crystals' cells, this put steps of up to 15 meV per atom in the energies of some with Ni, and of up to 8 meV per atom in the energies of some with W. We didn't check this crystal or its elements' references for such a step. One could make its cell and energy wrong."], "values": {"volume_Å3_per_atom": 10.51, "density_g_per_cm3": 8.07, "formation_energy_eV_per_atom": -1.997, "band_gap_eV": 2.16, "least_direct_gap_eV": 2.28, "magnetic_order": "antiferromagnetic", "net_spin_moment_μB_per_formula_unit": 0.0, "largest_atomic_spin_moment_μB": 1.63}, "structure": {"cell": {"a": 4.568, "b": 5.645, "c": 4.891, "beta": 89.77}, "sites": [["Ni", "2e", 0, 0.1566, 0.25], ["W", "2f", 0.5, 0.6803, 0.25], ["O", "4g", 0.241, 0.1212, 0.5947], ["O", "4g", 0.2783, 0.3915, 0.0695]], "relaxed_in": "r²SCAN+D3", "starting_structure": "a measured one from the Crystallography Open Database", "before_relaxation": {"space_group": "P2/c", "cell": {"a": 4.599, "b": 5.661, "c": 4.907, "beta": 90.03}, "sites": [["Ni", "2e", 0, 0.1616, 0.25], ["W", "2f", 0.5, 0.6786, 0.25], ["O", "4g", 0.2356, 0.1228, 0.6047], ["O", "4g", 0.2759, 0.3895, 0.0796]]}}, "measured": ["Measured at an unlisted temperature: a = 4.599 Å, b = 5.661 Å, c = 4.907 Å and β = 90.03° (Weitzel, Zeitschrift für Kristallographie 144, 238, 1976; COD 8103678). The relaxed volume is 1.3% smaller. In the measured cell, the relaxed fractional coordinates put every atom within 0.06 Å of its measured place."], "notes_on_the_results": {"notes": ["Relaxed NiWO₄: space group P2/c, 12 atoms in the primitive cell, 10.51 Å³ per atom, 8.07 g/cm³", "Neighbours: Ni has 6 O (2 at 2.03, 2 at 2.04 and 2 at 2.06 Å) [NiO₆ octahedron, angles 81 to 99°]. W has 6 O (2 at 1.80, 2 at 1.90 and 2 at 2.11 Å) [WO₆ octahedron, uneven bonds, angles 75 to 103°]. O1 has 1 W at 1.80 Å and 2 Ni at 2.03 and 2.06 Å. O2 has 2 W at 1.90 and 2.11 Å and 1 Ni at 2.04 Å. The shortest Ni–Ni distance is 3.02 Å, W–W 3.18 Å and Ni–W 3.46 Å.", "Formation energy: −1.997 eV per atom, from ferromagnetic fcc Ni (space group Fm-3m), bcc W (space group Im-3m) and O₂ molecules.", "Magnetism: antiferromagnetic, with no net moment. Spins are parallel out to 3.02 Å, and opposed in all of the Ni–Ni pairs at 4.57 Å and in none at 4.58 Å. The spins form alternating (100) layers, 4.6 Å apart. The moments within atomic spheres, whose radii are about 0.4 of each atom's shortest bond and so grow with it, are Ni ±1.63, O1 ±0.06 μB.", "This is the lowest state found from 13 collinear starts. On the structure relaxed from parallel spins, rougher runs with fewer k-points give the states these energies in meV per Ni, by the share of Ni–Ni pairs that are opposed: this order (none at 3.02 Å, all at 4.57 Å and none at 4.58 Å), −16.9; none at 3.02 Å, none at 4.57 Å and all at 4.58 Å, −9.0; none at 3.02 Å, all at 4.57 Å and all at 4.58 Å, −8.9; half at 3.02 Å, all at 4.57 Å and half at 4.58 Å, −8.7; all at 3.02 Å, none at 4.57 Å and all at 4.58 Å, −5.6; parallel, 0. With the full k-points, and relaxed only where that promised a gain, this state lies 16.9 meV per Ni below parallel spins. This order promised next to none, so its structure is the one to which the parallel start relaxed. The list leaves out further states, from −7.2 up.", "Band gap (r²SCAN+D3): 2.16 eV, indirect. The least direct gap is 2.28 eV. That is in the zone of the magnetic cell, which is twice as large as the crystal's primitive cell and folds its bands."]}, "run_times": {"this_calculation": ["r²SCAN+D3 single point, 17 runs: from 4 s (12 atoms, 48 k-points, light settings) to 28 s (24 atoms, 24 k-points, spin-polarised, light settings) on 4 vCPUs (Intel Xeon), summing to 4.3 min.", "r²SCAN+D3 single point, 4 runs (spin-polarised): from 20 s (24 atoms, 3×3×3 k-mesh, light settings) to 88 s (24 atoms, 150 k-points) on 16 vCPUs (Intel Xeon), summing to 2.5 min.", "r²SCAN+D3 relaxation (12 atoms, 72 k-points, spin-polarised, 8 steps): 1.8 min on 16 vCPUs (Intel Xeon).", "r²SCAN+D3 single point with band energies, 2 runs (24 atoms, 150 k-points, spin-polarised): 36 s (bands at 93 k-points) and 59 s (bands at 37 k-points) on 16 vCPUs (Intel Xeon).", "s-dftd3, D3 dispersion energies at several volumes (12 atoms): 1 s on 4 vCPUs (AMD EPYC).", "Together these used 1.9 vCPU-hours."]}}